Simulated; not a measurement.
{"formula": "Ba2HfSe4", "space_group": "I4/mmm", "property": "phonon spectrum", "method": {"name": "harmonic phonons by finite displacements in r²SCAN+rVV10", "program": "Our DFT code for the forces and phonopy 4.13 for the interpolation, with our own scripts for the force constants and sums", "known_error": "In our tests of r²SCAN, 11 of 136 crystals with a measured structure had an imaginary mode, and in 7 crystals whose lowest mode was at 20i to 73i cm⁻¹, VASP's lay within 9 cm⁻¹ of it."}, "notes": ["The force constants are from frozen waves at 4 distinct wavevectors, on a superlattice that is at least 10 Å across.", "The LO–TO splitting is from Born charges and ε∞ found by perturbation theory in our DFT code with r²SCAN.", "The optical frequencies at Γ are without the shift of the longitudinal modes.", "The zone's boundary is listed only where a wave doubles the cell.", "The dispersion's lines are in the reciprocal axes of the conventional cell, and run from Γ up to the wave that doubles the primitive cell. A point with * is interpolated, which is least sure for the lowest branches, and can make a real mode imaginary. At ζ = 0 the longitudinal modes have their shift for that direction.", "A negative frequency is an imaginary one.", "Wavevectors q are in the reciprocal axes of the conventional cell.", "The values leave out spin–orbit coupling."], "caution": "Some of these results are doubtful; see the notes after them.", "structure": {"cell": {"a": 5.135, "c": 16.347}, "sites": [["Ba", "4e", 0, 0, 0.3585], ["Hf", "2a", 0, 0, 0], ["Se", "4c", 0, 0.5, 0], ["Se", "4e", 0, 0, 0.1643]], "relaxed_in": "r²SCAN+rVV10", "starting_structure": "a calculated one from the Alexandria database"}, "values": {"has_imaginary_modes": true, "most_imaginary_frequency_cm-1": -25, "most_imaginary_at": "q = (1/2, 1/2, 0)", "highest_frequency_cm-1": 289, "optical_frequencies_at_gamma_cm-1": [40, 40, 53, 53, 59, 59, 81, 81, 83, 83, 87, 96, 103, 107, 170, 193, 242, 242], "highest_longitudinal_frequency_at_gamma_cm-1": 283, "frequencies_at_zone_boundary_cm-1": {"q = (1/2, 1/2, 0)": [-25, 11, 21, 52, 55, 60, 62, 71, 74, 85, 86, 103, 117, 118, 140, 168, 171, 171, 172, 219, 288], "q = (0, 0, 1)": [24, 24, 45, 45, 49, 49, 61, 65, 65, 74, 74, 74, 83, 83, 86, 92, 137, 202, 213, 242, 242], "q = (1/2, 0, 1/2)": [37, 37, 42, 46, 52, 65, 69, 73, 79, 80, 89, 92, 102, 106, 117, 124, 168, 176, 180, 242, 274]}, "dispersion_cm-1": {"(ζ, 0, 0)": {"ζ = 0": [0, 0, 0, 40, 43, 53, 53, 59, 69, 81, 81, 83, 87, 96, 103, 107, 134, 170, 193, 242, 283], "ζ = 1/4*": [26, 28, 46, 47, 53, 55, 61, 64, 69, 81, 90, 92, 94, 105, 112, 112, 142, 172, 186, 242, 282], "ζ = 1/2*": [35, 39, 42, 47, 52, 65, 66, 73, 80, 80, 88, 93, 106, 109, 110, 126, 168, 178, 179, 242, 274], "ζ = 3/4*": [36, 39, 47, 48, 50, 56, 66, 67, 69, 77, 83, 90, 94, 97, 97, 124, 134, 183, 189, 242, 273], "ζ = 1": [24, 24, 45, 45, 49, 49, 61, 65, 65, 74, 74, 74, 83, 83, 86, 92, 137, 202, 213, 242, 242]}, "(ζ, ζ, 0)": {"ζ = 0": [0, 0, 0, 40, 43, 53, 53, 59, 69, 81, 81, 83, 87, 96, 103, 107, 134, 170, 193, 242, 283], "ζ = 1/8*": [19, 31, 38, 46, 50, 53, 57, 71, 74, 77, 79, 82, 98, 102, 106, 106, 137, 171, 189, 239, 286], "ζ = 1/4*": [26, 43, 46, 53, 55, 57, 61, 70, 72, 75, 94, 106, 109, 111, 117, 119, 145, 172, 181, 232, 288], "ζ = 3/8*": [7, 25, 40, 55, 55, 57, 63, 68, 73, 82, 91, 105, 115, 116, 135, 156, 160, 172, 173, 223, 288], "ζ = 1/2": [-25, 11, 21, 52, 55, 60, 62, 71, 74, 85, 86, 103, 117, 118, 140, 168, 171, 171, 172, 219, 288]}, "(0, 0, ζ)": {"ζ = 0": [0, 0, 0, 40, 40, 53, 53, 59, 59, 81, 81, 83, 83, 87, 97, 107, 127, 193, 225, 242, 242], "ζ = 1/4*": [9, 9, 21, 41, 41, 52, 52, 59, 59, 80, 80, 83, 83, 87, 90, 109, 128, 193, 223, 242, 242], "ζ = 1/2*": [16, 16, 42, 43, 43, 51, 51, 61, 61, 78, 78, 78, 83, 83, 86, 106, 132, 196, 220, 242, 242], "ζ = 3/4*": [22, 22, 44, 44, 50, 50, 58, 63, 63, 71, 76, 76, 83, 83, 86, 98, 135, 199, 216, 242, 242], "ζ = 1": [24, 24, 45, 45, 49, 49, 61, 65, 65, 74, 74, 74, 83, 83, 86, 92, 137, 202, 213, 242, 242]}}, "density_of_states": {"bin_width_cm-1": 20, "percent_of_modes": [1, 8, 17, 20, 13, 11, 6, 2, 8, 3, 0, 3, 1, 2, 3], "percent_imaginary": 0.5}, "mean_frequency_cm-1": null, "zero_point_energy_meV_per_atom": null, "vibrational_entropy_J_per_K_mol_atoms": null, "isochoric_heat_capacity_J_per_K_mol_atoms": null}, "ground_state": {"method": "r²SCAN+rVV10", "program": "our DFT code", "energy_above_hull_meV_per_atom": 40, "magnetic_order": "none"}, "notes_on_the_results": {"notes": ["There are imaginary modes at 1 of the 4 wavevectors that were calculated. The lowest calculated mode is 25i cm⁻¹ at q = (1/2, 1/2, 0). It has 79% of its kinetic energy on Se and 21% on Ba. Se moves furthest. So the crystal would distort at 0 K, unless zero-point motion prevents it. Heat can make such a structure stable, which harmonic phonons can't show.", "The sums over the modes don't count as values, since they need every mode to be real. With every imaginary mode, which is 0.5% of all, taken as a real one of the same size, the sums over the zone give a mean frequency of 106 cm⁻¹, a zero-point energy of 19.6 meV per atom, and at 298 K an entropy of 46.8 and a heat capacity of 24.2 J/(K·mol of atoms).", "The remaining notes are on the crystal's structure and ground state.", "At its size, the gap in r²SCAN+rVV10 is typically 20 to 40% too narrow, by our tests, and can be under half the real one."]}, "run_times": {"this_property": ["Our DFT code, r²SCAN+rVV10 single point (7 atoms, 256 k-points): 16 s on 4 vCPUs (AMD EPYC).", "Our DFT code, r²SCAN+rVV10 single point, 24 runs: from 13 s (7 atoms, 256 k-points) to 34 s (14 atoms, 128 k-points) on 16 vCPUs (AMD EPYC), summing to 10 min.", "Our DFT code, r²SCAN DFPT permittivity and Born charges with their ground state (7 atoms, 100 k-points, 600-point k-mesh for the density and further k-points of its own for the field's response): 49 s on 16 vCPUs (AMD EPYC).", "phonopy, phonon spectrum and thermal properties from given force constants (7 atoms): 2 s on 4 vCPUs (AMD EPYC).", "phonopy, phonon density of states from given force constants (7 atoms): 1 s on 4 vCPUs (AMD EPYC).", "phonopy, phonon dispersion from given force constants (7 atoms): 1 s on 4 vCPUs (AMD EPYC).", "Together these used 2.9 vCPU-hours."]}}